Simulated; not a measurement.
{"material": "ScNiC2", "space_group": "P4/nmm (129)", "method": "Plane-wave PAW DFT in our DFT code, on a perfect, fully ordered crystal, which may really be disordered, or stable only at another pressure or temperature. The main method, r²SCAN, relaxed it at 0 K within its space group, and searched its primitive cell for a lower electronic or magnetic state. Its Fermi surface is in r²SCAN, PBEsol, LAK (the meta-GGA of Lebeda, Aschebrock and Kümmel) and HSE06, all from that structure and any moments, with no further search. Spin–orbit coupling is left out unless it's named. The interpolated bands were cut into sheets at a row of energies, for a thermal mean at 295 K, and Chambers's formula was summed over the electrons' semiclassical orbits on them, without magnetic breakdown. Except in any section on phonons, the scattering isn't calculated. Every state is assumed to have either the same mean free path λ or the same relaxation time, whose size then cancels from the weak-field Hall coefficient.", "definitions": "The Hall tensor R is that of E = (R B) × J, and is negative for electrons. Its mean is a third of its trace. The Hall density is 1/|eR|, from that mean, and counts the carriers only for a single round pocket. ρλ is the resistivity times an equal path, and its mean is that of the mean conductivity. The Hall mobility is the size of the mean R over the mean resistivity, so in an anisotropic metal it mixes directions. It's left out where the anisotropy is extreme, or puts it above the mobility for every choice of axes. The ballistic conductance is per area of the named plane. x lies along a, y in the plane of a and b, and z at right angles to both.", "tests": "Our tests, as shares of a Hall tensor's largest component (or of 0.5e-10 m³/C, if that is more), for assumed scattering: in the main method, finer meshes and sheets moved about 4,000 metals' tensors at 0 K by a median 0.3%, about one in 100 by over 10%, and the worst by 56%. Our own sum over the triangles stands in for the orbits where the usual sheets failed, where ρλ differs over tenfold between directions, or where the tensors at 0 and 295 K lie very far apart. In PBEsol, VASP with BoltzTraP2 repeated 131 cells of up to 8 atoms within a median 2.5% for equal paths and 5% for equal times, though a tenth were over about 20% off, and the worst 73%. The finer settings moved the mean transverse magnetoresistance at 100 T nm by a median 0.3% of itself and up to 20%, where it's over 0.001%. HSE06's k-mesh is twice as coarse as the others', and neither it nor the phonons' meshes were tested.", "lab_check": "Our Hall coefficients missed their lab check, which was fixed beforehand for equal paths. In 15 nonmagnetic compounds at room temperature, two of them silicides and none an aluminide, the main method's differed from the measured ones by a median 59%, with one sign wrong, and 5 of 14 elements' signs were wrong too. For equal times the compounds' differed by 57%, with no sign wrong. With the phonons' own scattering they differed by 39%, with no sign wrong, in the 14 that gave a value. Most of the measurements are of films or were read off figures, and three doubtful ones were left out. Other studies of three of our worst misses, which we looked for only afterwards, differ from those used by up to tenfold and lie nearer to ours, so these figures may overstate our errors up to twofold.", "doubts": ["Some of these results are doubtful; see the notes after them."], "with_the_phonons'_scattering": {"method": "The linearised Boltzmann equation was solved at 295 K, at each functional's own 0 K lattice and without spin–orbit coupling, with harmonic phonons and their couplings from density-functional perturbation theory. It leaves out thermal expansion, anharmonicity, defects and all other scattering. The mean free path is ρλ over the resistivity, averaged over three axes.", "doubts": ["Some of these results are doubtful; see the notes after them."], "by_method": {"r²SCAN": {"Hall_coefficient_1e-10_m3_C": {"field along a": -0.432, "field along c": -2.15, "mean": -1.0}, "resistivity_uohm_cm": {"along a": 32.3, "along c": 31.7, "mean": 32.1}, "mean_free_path_nm": 4.11, "Hall_mobility_cm2_V_s": 3.1, "cell_lengths_A": [3.347, 3.347, 7.253]}}, "the_resistivity's_lab_check": "This method missed its lab check. At room temperature the main method differed from the measured phonon-limited resistivities of 10 compounds by a factor of 1.6 on average (7 too low). Studies of one compound can differ by 70%. It differed from 16 less certain values, most of which include defects' resistance, by a factor of 1.9 on average (15 too low).", "notes_on_the_results": {"doubts": ["In r²SCAN the program warned that its phonons hadn't converged with their meshes."]}}, "Hall_coefficient_at_295_K_for_assumed_scattering_1e-10_m3_C": {"r²SCAN": {"equal_mean_free_paths": {"field along a": -0.015, "field along c": 0.487, "mean": 0.153}, "equal_relaxation_times": {"field along a": 0.784, "field along c": 1.33, "mean": 0.966}}, "PBEsol": {"equal_mean_free_paths": {"field along a": -0.276, "field along c": 0.406, "mean": -0.049}, "equal_relaxation_times": {"field along a": 0.577, "field along c": 0.829, "mean": 0.661}}, "LAK": {"equal_mean_free_paths": {"field along a": 0.262, "field along c": 0.589, "mean": 0.371}, "equal_relaxation_times": {"field along a": 1.04, "field along c": 1.73, "mean": 1.27}}, "HSE06": {"equal_mean_free_paths": {"field along a": 0.919, "field along c": 1.07, "mean": 0.969}, "equal_relaxation_times": {"field along a": 0.756, "field along c": 2.35, "mean": 1.29}}}, "its_mean_for_equal_paths": {"sign": "It's within 0.05e-10 m³/C of zero in at least one method, so its sign is unsure.", "range_across_methods_1e-10_m3_C": 1.02, "as_percent_of_their_mean_size": 260.0}, "by_band_in_r²SCAN_for_equal_paths": {"about": "The bands near the Fermi level, upwards in energy, but for those with next to no part. Two that a screw axis sticks together on a face of the zone count as one.", "bands": [{"percent_of_the_conductivity": 99.8, "part_of_the_mean_Hall_coefficient_1e-10_m3_C": 0.238}, {"percent_of_the_conductivity": 0.2, "part_of_the_mean_Hall_coefficient_1e-10_m3_C": -0.086}]}, "magnetoresistance": {"about": "The rise of the resistivity in a field, in % and to no finer than 0.001, for equal paths. It depends only on the field times the path. A mean is over fields and currents along x, y and z. These values have no lab check.", "transverse_mean": {"r²SCAN": {"100 T nm": 0.78, "1000 T nm": 23.0}, "PBEsol": {"100 T nm": 0.77, "1000 T nm": 24.0}, "LAK": {"100 T nm": 0.79, "1000 T nm": 23.0}, "HSE06": {"100 T nm": 0.75, "1000 T nm": 21.0}}, "longitudinal_mean": {"r²SCAN": {"100 T nm": 0.44, "1000 T nm": 9.5}, "PBEsol": {"100 T nm": 0.44, "1000 T nm": 11.0}, "LAK": {"100 T nm": 0.42, "1000 T nm": 8.6}, "HSE06": {"100 T nm": 0.38, "1000 T nm": 7.5}}, "in_r²SCAN_at_100_T_nm": {"field along x": {"current along x": 0.58, "current along y": 0.85, "current along z": 0.66}, "field along y": {"current along x": 0.85, "current along y": 0.58, "current along z": 0.66}, "field along z": {"current along x": 0.83, "current along y": 0.83, "current along z": 0.15}}}, "Fermi_surface": {"r²SCAN": {"rho_lambda_1e-16_ohm_m2": {"along a": 13.6, "along c": 12.6, "mean": 13.2}, "mean_speed_1e5_m_s": 4.14, "ballistic_conductance_1e15_S_m2": {"(001)": 0.564, "(100)": 0.536, "(110)": 0.567, "(101)": 0.555, "(111)": 0.569}}, "PBEsol": {"rho_lambda_1e-16_ohm_m2": {"along a": 13.2, "along c": 11.5, "mean": 12.6}, "mean_speed_1e5_m_s": 3.97, "ballistic_conductance_1e15_S_m2": {"(001)": 0.607, "(100)": 0.554, "(110)": 0.585, "(101)": 0.581, "(111)": 0.589}}, "LAK": {"rho_lambda_1e-16_ohm_m2": {"along a": 13.8, "along c": 13.4, "mean": 13.6}, "mean_speed_1e5_m_s": 4.17, "ballistic_conductance_1e15_S_m2": {"(001)": 0.536, "(100)": 0.526, "(110)": 0.557, "(101)": 0.539, "(111)": 0.556}}, "HSE06": {"rho_lambda_1e-16_ohm_m2": {"along a": 14.3, "along c": 13.1, "mean": 13.9}, "mean_speed_1e5_m_s": 5.41, "ballistic_conductance_1e15_S_m2": {"(001)": 0.54, "(100)": 0.511, "(110)": 0.542, "(101)": 0.524, "(111)": 0.541}}}, "at_0_K": {"Hall_coefficient_1e-10_m3_C": {"r²SCAN": {"equal_mean_free_paths": {"field along a": 0.458, "field along c": 0.336, "mean": 0.417}, "equal_relaxation_times": {"field along a": 0.771, "field along c": 1.4, "mean": 0.981}}}, "largest_change_of_a_component_with_finer_meshes_and_sheets_in_r²SCAN": {"equal_mean_free_paths": {"1e-10_m3_C": 0.002, "percent_of_the_largest_component": 0.5}, "equal_relaxation_times": {"1e-10_m3_C": 0.005, "percent_of_the_largest_component": 0.3}}}, "second_code": {"method": "VASP 6.6.1's PBEsol bands on the same structure, interpolated by BoltzTraP2 and summed at 295 K by our own code. That interpolation converges slowly where bands cross, so its values on a coarser mesh are given too.", "Hall_coefficient_1e-10_m3_C_from_5278_distinct_k_points": {"equal_mean_free_paths": {"field along a": -0.269, "field along c": 0.364, "mean": -0.058}, "equal_relaxation_times": {"field along a": 0.6, "field along c": 0.895, "mean": 0.698}}, "Hall_coefficient_1e-10_m3_C_from_2310_distinct_k_points": {"equal_mean_free_paths": {"field along a": -0.254, "field along c": 0.323, "mean": -0.061}, "equal_relaxation_times": {"field along a": 0.595, "field along c": 0.705, "mean": 0.632}}, "largest_difference_from_dft's_PBEsol_as_percent_of_its_largest_component": {"equal_mean_free_paths": 10.0, "equal_relaxation_times": 7.9}}, "copper_calculated_likewise": {"Hall_coefficient_at_295_K_1e-10_m3_C": {"with_the_phonons'_scattering": {"r²SCAN": -0.399, "PBEsol": -0.389, "RPBE": -0.477}, "equal_mean_free_paths": {"r²SCAN": -0.357, "PBEsol": -0.358, "LAK": -0.35, "HSE06": -0.375}, "equal_relaxation_times": {"r²SCAN": -0.452, "PBEsol": -0.453, "LAK": -0.444, "HSE06": -0.472}}, "transverse_magnetoresistance_at_100_T_nm_percent": {"r²SCAN": 0.027, "PBEsol": 0.027, "LAK": 0.027, "HSE06": 0.028}}, "structure_in_r²SCAN": {"conventional_cell": {"lengths_A": [3.3472, 3.3472, 7.2534], "angles_deg": [90.0, 90.0, 90.0]}, "primitive_vectors_A": [[3.3472, 0.0, 0.0], [0.0, 3.3472, 0.0], [0.0, 0.0, 7.2534]], "fractional_sites": [["Sc", 0.5, 0.0, 0.343], ["Sc", 0.0, 0.5, 0.657], ["Ni", 0.0, 0.0, 0.0], ["Ni", 0.5, 0.5, 0.0], ["C", 0.5, 0.0, 0.6467], ["C", 0.0, 0.5, 0.3533], ["C", 0.5, 0.0, 0.8357], ["C", 0.0, 0.5, 0.1643]]}, "notes_on_the_results": {"doubts": ["In HSE06 the program warned of a possible lower state, with a gap or unpaired spins, though true metals can get that warning too. None was searched for.", "The mean Hall coefficient's sign depends on the scattering: r²SCAN's for equal paths is the opposite of that for the phonons' own scattering in r²SCAN, and so may be wrong."]}, "run_times": ["r²SCAN relaxation of the crystal, with a search for lower electronic states, in our DFT code (8 atoms): 107 s on 32 vCPUs (AMD EPYC 9755).", "r²SCAN Fermi sheets at 295 K, with their orbits in a magnetic field, in our DFT code (8 atoms): 122 s on 16 vCPUs (Intel Xeon).", "r²SCAN Fermi sheets at 0 K, with their orbits in a magnetic field, in our DFT code, 2 runs (8 atoms): 17 to 35 s each on 16 vCPUs (AMD EPYC).", "PBEsol Fermi sheets at 295 K, with their orbits in a magnetic field, in our DFT code (8 atoms): 48 s on 16 vCPUs (Intel Xeon).", "LAK Fermi sheets at 295 K, with their orbits in a magnetic field, in our DFT code (8 atoms): 68 s on 16 vCPUs (AMD EPYC).", "HSE06 Fermi sheets at 295 K, with their orbits in a magnetic field, in our DFT code (8 atoms): 433 s on 16 vCPUs (Intel Xeon).", "r²SCAN phonons and their Hall coefficient, in our DFT code (8 atoms): 1,087 s on 32 vCPUs (Intel Xeon)."]}